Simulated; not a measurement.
{"formula": "InNbO4", "space_group": "C2/m", "property": "point defect", "of": {"defect": "Sn on In's site"}, "method": {"name": "r²SCAN supercell at one k-point, searched from several starting structures in PBEsol, corrected for its size, and set against HSE06's band edges", "program": "VASP 6.6.1, with our DFT code for the band edges and the permittivity, and pydefect 0.10.1 for the correction"}, "notes": ["Charges from +1 to −1 were calculated, in a supercell of 72 atoms whose images lie 9.9 Å apart. There, at one mean-value k-point, away from Γ, VASP relaxed eleven defect structures with PBEsol, and then, with r²SCAN, the best at each charge that the defect held. A relaxation stops, often at its first step in the second functional, once it is predicted to gain under 4 meV more in the first or 8 meV in the second, and that gain is counted. One that runs out of steps may have up to 50 meV left. The size correction (after Kumagai and Oba) uses a static permittivity of 11 to 32 by axis.", "Only the nearest neighbours are listed, so longer bonds may be left out. In such a compound of Nb, HSE06's gap may be too wide as well as too narrow, and the levels' depths err with it. The edges' error also passes into the formation energies of charged states, and of those with a shallow or localised carrier.", "The remaining notes are on the crystal's structure and ground state.", "In a wide-gap oxide of Ti, V, Nb, Ta, Mo or W, the gap in r²SCAN is typically 0 to 15% below the measured edge of absorption, by our tests."], "caution": "Some of these results are doubtful; see the notes after them.", "structure": {"cell": {"a": 13.252, "b": 3.89, "c": 6.967, "beta": 107.35}, "sites": [["In", "4i", 0.1942, 0, 0.2986], ["Nb", "4i", 0.0985, 0, 0.7177], ["O", "4i", 0.0502, 0, 0.3695], ["O", "4i", 0.1312, 0, 0.9877], ["O", "4i", 0.2468, 0, 0.6472], ["O", "4i", 0.3731, 0, 0.3051]], "relaxed_in": "r²SCAN", "starting_structure": "a calculated one from the Open Quantum Materials Database"}, "values": {"host_band_gap_eV": 5.05, "stable_charges": [1], "further_charges_may_be_stable": true, "transition_levels": [], "formation_energy_with_fermi_level_at_valence_band_top_eV": {"+1": -3.06}, "formation_energy_with_fermi_level_in_mid_gap_eV": -0.53, "growth_for_these_energies": {"favours_the_defect": "most", "chemical_potentials_from_elements_at_0_K_eV": {"Sn": -0.51, "In": -0.86}, "in_equilibrium_with": ["solid SnO₂ from the Materials Project", "solid SnNb₂O₆ from the Materials Project"]}}, "ground_state": {"method": "r²SCAN", "program": "our DFT code", "energy_above_hull_meV_per_atom": 45, "magnetic_order": "none"}, "notes_on_the_results": {"notes": ["Aligned by the mean electrostatic potential, HSE06's valence-band top lies 0.71 eV below r²SCAN's, and its conduction-band bottom 0.40 eV above r²SCAN's, whose gap is 3.94 eV with the supercell's settings. Unless it is said below, a deep level stays put while those edges move, so its depth changes by that edge's shift.", "At a charge of +1, it has 6 O at 2.01 to 2.18 Å, where In had 6 O at 2.08 to 2.36 Å. At a charge of −1, it has 4 O at 2.16 to 2.31 Å, where In had 6 O at 2.08 to 2.36 Å (of which 2 O are now 2.65 to 2.71 Å away), and lies 0.3 Å off the site.", "The following capture's numbers are only for information, and aren't settled, since the energy of one of its two charges isn't. At a charge of 0 the defect can capture a hole from the valence-band top, which frees 4.28 eV. The atoms then move, by 1.6 amu^½ Å in mass-weighted distance, and give 0.83 eV to phonons, so the emission peaks at 3.45 eV. Of that relaxation, 0.32 eV is the correction for the cell's size, mostly for the ions' polarisation beyond it. The motion and its forces are only those within the cell. By the forces that set off that motion, the phonons' mean energy is 80 meV, and so the Huang–Rhys factor is 10. That makes the band 0.61 eV wide at half its height in the cold, and 0.64 eV at 300 K. The two states' parabolas cross 3.6 eV up, which is the classical barrier to capture without light. Any error in HSE06's gap passes into these energies. This capture is at the level (+1/0), 4.28 eV above the valence-band top and 0.78 eV below the conduction-band bottom. That isn't among the levels above, since the state at a charge of 0 misses being stable by 0.05 eV where it comes nearest. In that state the electron traps itself. 69% of its orbital is on one Nb, with 6% on another Nb nearby. The first Nb's 6 bonds to O, of 1.81 to 2.30 Å, change by between −0.03 and +0.11 Å.", "At a charge of −1, but for the move of the conduction-band bottom to HSE06's, electrons are bound hardly more deeply than in the perfect crystal, if at all, and may lie on the host. So that charge isn't counted. Whether a charge more negative than +1 is stable isn't known, since that turns on an energy that this method can't give.", "These numbers aren't settled, and are only for information. With the Fermi level at the valence-band top, the formation energy came out at 1.22 eV at a charge of 0 and 5.40 eV at −1. Counted from the valence-band top, the runs put the level (+1/−1) at 4.23 eV.", "O₂ is taken as no richer than at 1000 K and 1 bar, and all else is at 0 K. With the Fermi level less than 3.06 eV above the valence-band top its energy is below zero, so it would form until it had pushed the Fermi level back.", "The remaining notes are on the crystal's structure and ground state.", "The crystal lies 45 meV per atom above another structure of this formula, a measured one (COD 1524100) in space group P2/c."], "on_the_method": {"known_error": "Twenty donors' levels were 0.15 eV from measured ones on average, but the seven deeper than 0.1 eV were 0.4 off and the worst 1.4; formation energies were 0.5 eV off for Schottky and Frenkel pairs, nearly all in halides, and a like calculation of neutral oxygen vacancies was 0.8 eV off."}}, "run_times": {"this_property": ["Our DFT code, r²SCAN single point (12 atoms, 72 k-points): 7 s on 4 vCPUs (Intel Xeon).", "Our DFT code, HSE06 single point with band energies (12 atoms, 36 k-points, bands at 5 k-points): 40 s on 16 vCPUs (Intel Xeon).", "Our DFT code, r²SCAN single point with band energies (12 atoms, 135 k-points, bands at 4 k-points): 13 s on 4 vCPUs (Intel Xeon).", "Our DFT code, r²SCAN DFPT Γ-point phonons, permittivity and Born charges with their ground state (12 atoms, 72 k-points, further k-points of its own for the field's response): 22 s on 16 vCPUs (AMD EPYC).", "pydefect, finite-size charge corrections, 20 runs: 2 to 3 s each on 4 vCPUs, summing to 49 s.", "Its runs, timed or not, include those on the perfect crystal, and any on an element, but not those behind its hull of competing phases."]}}